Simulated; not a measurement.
{"formula": "Cu2TiF8", "space_group": "C2/m", "property": "electronic permittivity and Born charges", "method": {"name": "HSE06 perturbation theory, with the ions held, on the structure from r²SCAN, in its magnetic order and averaged over that order's domains", "program": "dft", "known_error": "In our tests of HSE06 on 15 magnetic insulators, beside four in which it gave no value or didn't finish, the electronic permittivity was typically 6% from the measured one, and no crystal's mean error was much over 10%, except in two compounds of Eu, whose values were 20 and 51% too high."}, "notes": ["The indices and the reflectance, at normal incidence, hold well below the gap and above the vibrations, and the polarisability is by Clausius and Mossotti's relation. A single permittivity is a mean over directions, and the single index and the reflectance follow from the mean electronic permittivity. The principal indices are listed lowest first, and the birefringence is their spread.", "Tensors have x along a and y in the plane of a and b, and a Born tensor is that of the atom at its site's listed position, with a row for each direction of the field. An element's sites are numbered in the structure's order.", "The structure's stability wasn't tested in HSE06.", "The remaining notes are on the crystal's structure and ground state.", "r²SCAN can choose the wrong magnetic order, or give one to a crystal that really has none."], "caution": "Some of these results are doubtful; see the notes after them.", "values": {"electronic_permittivity": 2.57, "refractive_index": 1.6, "principal_refractive_indices": [1.548, 1.627, 1.629], "birefringence": 0.081, "reflectance_below_the_gap": 0.053, "electronic_polarisability_Å3_per_formula_unit": 10.6, "electronic_permittivity_tensor": [[2.64, 0, -0.04], [0, 2.65, 0], [-0.04, 0, 2.4]], "born_charges_e": [{"site": "Cu", "mean": 2.33, "tensor": [[2.46, 0, -0.03], [0, 2.46, 0], [-0.25, 0, 2.09]]}, {"site": "Ti", "mean": 4.83, "tensor": [[4.99, 0, -0.36], [0, 5.24, 0], [0.22, 0, 4.28]]}, {"site": "F1", "mean": -1.23, "tensor": [[-2.21, 0, 0.69], [0, -0.55, 0], [0.56, 0, -0.93]]}, {"site": "F2", "mean": -1.07, "tensor": [[-1.07, 0, 0.05], [0, -0.72, 0], [0.19, 0, -1.41]]}, {"site": "F3", "mean": -1.23, "tensor": [[-0.84, -0.48, -0.27], [-0.54, -1.9, -0.6], [-0.31, -0.59, -0.94]]}]}, "structure": {"cell": {"a": 8.705, "b": 6.669, "c": 4.485, "beta": 92.47}, "sites": [["Cu", "4i", 0.3816, 0, 0.7402], ["Ti", "2a", 0, 0, 0], ["F", "4i", 0.165, 0, 0.7388], ["F", "4i", 0.406, 0, 0.2535], ["F", "8j", 0.1047, 0.1985, 0.221]], "relaxed_in": "r²SCAN", "starting_structure": "a calculated one from the Alexandria database"}, "ground_state": {"method": "r²SCAN", "program": "dft", "energy_above_hull_meV_per_atom": 47, "magnetic_order": "antiferromagnetic"}, "notes_on_the_results": {"notes": ["Where the gap without exact exchange is narrow or closed, as it is here, HSE06's electronic permittivity can be far off.", "The remaining notes are on the crystal's structure and ground state.", "Without a U, the gap in r²SCAN of a compound with moments on an open d shell can be several times too narrow."]}, "run_times": {"this_property": ["HSE06 single point (22 atoms, 32 k-points, spin-polarised): 50 s on 16 vCPUs (AMD EPYC).", "HSE06 DFPT permittivity and Born charges with their ground state (22 atoms, 32 k-points, further k-points of its own for the field's response, spin-polarised): 16 min on 32 vCPUs (Intel Xeon).", "Together these used 8.9 vCPU-hours."]}}